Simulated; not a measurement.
{"formula": "ZnGa2S4", "space_group": "P-42m", "property": "Seebeck coefficient against doping and temperature", "of": {"carriers": "electrons"}, "method": {"name": "Boltzmann equation at a constant relaxation time, on HSE06's bands with spin–orbit coupling, as our own script fitted them to its levels and r²SCAN's", "program": "The DFT code and BoltzTraP2 26.3.1", "known_error": "In our only tests with gaps over 1 eV in r²SCAN, on three oxides and TiCoSb, whose gaps reach 2.2 eV, it fell short of all 14 measured coefficients, typically by a third."}, "notes": ["BoltzTraP2 interpolated the bands from 208 k-points that symmetry leaves distinct, and misses further points near the edges by about 1 meV.", "Each mass is that of one parabolic band with as many electrons and the same conductivity or Seebeck coefficient.", "The values without an axis are for grains of all orientations side by side.", "While one sign of carrier conducts, the coefficient depends on how the relaxation time changes with energy, and not on its length. The second set of values has scattering in proportion to the density of states, which in doped crystals missed measurements by more, nearly always falling short, and sometimes had the wrong sign.", "Doping only moves the Fermi level in the static crystal's bands, which is crude at 10²¹ per cm³. Phonon drag and polarons are left out, and whether the crystal can be so doped or so heated isn't calculated.", "The remaining notes are on the crystal's structure and ground state.", "A real form can lie above another if it is made at high pressure or temperature. DFT can also misrank two forms, as r²SCAN puts rutile above anatase, and hcp Co above bcc.", "The gap in r²SCAN is typically 20 to 30% too narrow, by our tests."], "caution": "Some of these results are doubtful; see the notes after them.", "values": {"net_doping_per_cm3": [1e+18, 1e+19, 1e+20, 1e+21], "seebeck_coefficient_microvolt_per_K": {"300 K": [-308, -132, -44, null], "600 K": [-403, -215, -96, null], "900 K": [-476, -285, -146, null]}, "seebeck_coefficient_with_scattering_by_density_of_states_microvolt_per_K": {"300 K": [-258, -92, 2, null], "600 K": [-344, -157, -17, null], "900 K": [-396, -203, -44, null]}, "seebeck_coefficient_by_axis_microvolt_per_K": {"a": {"300 K": [-308, -132, -44, null], "600 K": [-404, -215, -96, null], "900 K": [-477, -286, -147, null]}, "c": {"300 K": [-308, -132, -44, null], "600 K": [-402, -214, -94, null], "900 K": [-474, -283, -143, null]}}, "conductivity_over_relaxation_time_1e18_per_ohm_m_s": {"300 K": [0.12, 1.1, 9.0, null], "600 K": [0.11, 1.0, 8.8, null], "900 K": [0.099, 0.97, 8.5, null]}, "conductivity_over_relaxation_time_by_axis_1e18_per_ohm_m_s": {"a": {"300 K": [0.12, 1.2, 9.4, null], "600 K": [0.11, 1.1, 9.2, null], "900 K": [0.1, 1.0, 8.9, null]}, "c": {"300 K": [0.11, 1.0, 8.2, null], "600 K": [0.098, 0.96, 8.0, null], "900 K": [0.09, 0.88, 7.7, null]}}, "fermi_level_above_the_conduction_band_bottom_eV": {"300 K": [-0.02, 0.06, 0.29, null], "600 K": [-0.11, 0.03, 0.26, null], "900 K": [-0.22, -0.03, 0.23, null]}, "conductivity_mass_in_electron_masses": {"300 K": [0.25, 0.25, 0.31, null], "600 K": [0.26, 0.27, 0.32, null], "900 K": [0.29, 0.29, 0.33, null]}, "seebeck_mass_in_electron_masses": {"300 K": [0.23, 0.24, 0.32, null], "600 K": [0.25, 0.25, 0.37, null], "900 K": [0.29, 0.3, 0.42, null]}, "highest_power_factor_over_relaxation_time_1e10_W_per_m_K2_s": {"300 K": 3.9, "600 K": 15, "900 K": 32}, "doping_at_that_power_factor_per_cm3": {"300 K": 3e+20, "600 K": 4e+20, "900 K": 5e+20}, "seebeck_coefficient_at_that_power_factor_microvolt_per_K": {"300 K": -40, "600 K": -67, "900 K": -95}, "with_a_coefficient_of_at_least_100_microvolt_per_K": {"highest_power_factor_over_relaxation_time_1e10_W_per_m_K2_s": {"300 K": 1.9, "600 K": 7.3, "900 K": 30}, "doping_at_that_power_factor_per_cm3": {"300 K": 1e+19, "600 K": 8e+19, "900 K": 4e+20}, "seebeck_coefficient_at_that_power_factor_microvolt_per_K": {"300 K": -130, "600 K": -100, "900 K": -101}}, "gap_of_these_bands_eV": 3.15}, "structure": {"cell": {"a": 5.191, "c": 5.387}, "sites": [["Zn", "1a", 0, 0, 0], ["Ga", "2f", 0.5, 0, 0.5], ["S", "4n", 0.2621, 0.2621, 0.2453]], "relaxed_in": "r²SCAN", "starting_structure": "a calculated one from the Materials Project"}, "ground_state": {"method": "r²SCAN", "program": "dft", "energy_above_hull_meV_per_atom": 9, "magnetic_order": "none"}, "notes_on_the_results": {"notes": ["The bands are r²SCAN's, corrected by a fit to HSE06's own levels at 58 k-points. Near the edges the fit misses a point that is left out of it by about 2 meV, on average.", "The bands have a gap of 3.15 eV, against a gap of 2.52 eV in r²SCAN with spin–orbit coupling.", "Within 0.3 eV of their bottom, the conduction bands have minima at Γ (one valley).", "A null Seebeck coefficient at one doping is where the Fermi level would lie over 0.5 eV beyond the gap, which wasn't calculated.", "The highest power factor is sought among the dopings of 10¹⁷ to 10²¹ per cm³ that give the coefficient the carriers' own sign, and leave the Fermi level within 0.5 eV of the gap. At 600 and 900 K it is still rising at one of those limits. At 300, 600 and 900 K its coefficient is under 100 μV/K in size, so the carriers' own conduction of heat would leave a poor thermoelectric.", "The remaining notes are on the crystal's structure and ground state.", "The crystal lies 9 meV per atom above another structure of this formula, one from the Materials Project in space group I-4."]}, "run_times": {"this_property": ["r²SCAN+SOC single point with band energies, 3 runs (7 atoms, 54 k-points): from 8 s (bands at 36 k-points) to 15 s (bands at 130 k-points) on 16 vCPUs (AMD EPYC), summing to 37 s.", "r²SCAN+SOC single point with band energies, 3 runs (7 atoms, 54 k-points): from 11 s (bands at 4 k-points) to 15 s (bands at 14 k-points) on 4 vCPUs (AMD EPYC), summing to 40 s.", "Gaussian-process model of a hybrid's correction to the bands, 3 runs: 1 to 2 s each on 4 vCPUs (AMD EPYC), summing to 5 s.", "HSE06+SOC single point with band energies, 2 runs (7 atoms, 32 k-points, light settings): 84 s (bands at 20 k-points) and 86 s (bands at 28 k-points) on 16 vCPUs (AMD EPYC).", "BoltzTraP2, band interpolation and Boltzmann transport (7 atoms, 18 bands, 208 irreducible k-points): 5 s on 4 vCPUs (AMD EPYC).", "BoltzTraP2, band interpolation and search for valleys (7 atoms, 18 bands, 208 irreducible k-points): 2 s on 4 vCPUs (AMD EPYC).", "Together these used 59 vCPU-minutes."]}}